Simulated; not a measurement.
{"formula": "BeSe", "space_group": "P6_3mc", "property": "electric field gradients and quadrupole couplings", "method": {"name": "r²SCAN", "program": "dft", "known_error": "In our tests on 74 crystals, 83 quadrupole couplings of various elements lay typically 10% from the measured ones, and within 25% four times in five, though small ones can be far off."}, "notes": ["The gradients are for atoms at rest. Vzz is the tensor's principal value of largest size. A coupling is the size of eQVzz/h, for the isotope's tabulated quadrupole moment Q (Stone, IAEA, INDC(NDS)-0833, 2021).", "The remaining notes are on the crystal's structure and ground state.", "The gap in r²SCAN is typically 20 to 30% too narrow, by our tests."], "values": {"sites": {"Be": {"Vzz_1e21_V_per_m2": 0.009, "asymmetry": 0.0, "Vzz_axis": "along c (towards a neighbouring Se)", "isotope": "9Be", "quadrupole_coupling_size_MHz": 0.012, "highest_NQR_line_MHz": 0.006}, "Se": {"Vzz_1e21_V_per_m2": 0.99, "asymmetry": 0.0}}}, "structure": {"cell": {"a": 3.64, "c": 6.004}, "sites": [["Be", "2b", "1/3", "2/3", 0], ["Se", "2b", "1/3", "2/3", 0.3738]], "relaxed_in": "r²SCAN", "starting_structure": "a calculated one from the Alexandria database"}, "ground_state": {"method": "r²SCAN", "program": "dft", "energy_above_hull_meV_per_atom": 7, "magnetic_order": "none"}, "notes_on_the_results": {"notes": ["The remaining notes are on the crystal's structure and ground state.", "The crystal lies 7 meV per atom above another structure of this formula, one from the Materials Project in space group F-43m."]}, "run_times": {"this_property": ["r²SCAN single point with electric field gradients (4 atoms, 600 k-points): 4 s on 4 vCPUs (AMD EPYC)."]}}